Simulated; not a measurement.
{"formula": "CsBiHgTe3", "space_group": "Cmcm", "property": "refractive index and optical absorption", "method": {"name": "r²SCAN+rVV10 by independent particles, moved to HSE06's gap, without excitons, local fields, phonons or spin–orbit coupling", "program": "dft", "known_error": "In our test on PbTe, whose gap spin–orbit coupling nearly closes, this method falsely made it a solar cell of 28% efficiency."}, "notes": ["If p, d or f levels of Bi, Hg and Te form a band edge, spin–orbit coupling mixes them, which can brighten a weak or forbidden transition, though not one that parity forbids, and can shrink the spread between polarisations.", "The onsets share the error of HSE06's gap. In our tests on 56 compounds of Tl, Pb or Bi, HSE06 without spin–orbit coupling missed the measured gap by 0.5 eV on average, and was usually too wide.", "The remaining notes are on the crystal's structure and ground state.", "The ground state's two gaps alone don't show whether spin–orbit coupling has inverted the bands.", "Without spin–orbit coupling, the gap in r²SCAN+rVV10 of a compound of Pb, Bi or Po can be far wider than the real one, as it is in PbTe and Bi₂Te₃.", "With spin–orbit coupling a gap in r²SCAN+rVV10 is usually too narrow, unless the bands are inverted, so it needn't be nearer the real one than the gap without."], "caution": "Some of these results are doubtful; see the notes after them.", "structure": {"cell": {"a": 4.577, "b": 16.435, "c": 11.883}, "sites": [["Cs", "4c", 0, 0.2509, 0.25], ["Bi", "4a", 0, 0, 0], ["Hg", "4c", 0, 0.5495, 0.25], ["Te", "4c", 0, 0.9383, 0.25], ["Te", "8f", 0, 0.3705, 0.5408]], "relaxed_in": "r²SCAN+rVV10", "starting_structure": "a calculated one, made by putting other elements into a structure from the Materials Project or the Crystallography Open Database and relaxing it with the learned potential PET-OMat"}, "values": {"refractive_index_at_long_wavelengths": 3.37, "electronic_permittivity": 11.5, "refractive_index_at_589_nm": 4.17, "refractive_index_at_589_nm_by_polarisation": {"along a": 4.42, "along b": 3.55, "along c": 4.53}, "birefringence_at_long_wavelengths": 0.797, "birefringence_at_589_nm": 0.98, "abbe_number": null, "onset_of_direct_absorption_at_1_per_μm_eV": 1.48, "onset_above_band_gap_eV": 0.41, "onset_of_direct_absorption_at_10_per_μm_eV": 1.78, "direct_absorption_at_589_nm_per_μm": 27, "efficiency_of_an_ideal_solar_cell_0.5_μm_thick_by_direct_absorption_percent": 21.4}, "ground_state": {"method": "r²SCAN+rVV10", "program": "dft", "energy_above_hull_meV_per_atom": 0, "magnetic_order": "none"}, "notes_on_the_results": {"notes": ["Spin–orbit coupling takes much of HSE06's gap, so this spectrum, which lacks it, may be far from the real one.", "Every transition is moved up by 0.35 eV, which makes the least direct gap 1.16 eV, as in HSE06. The band gap in HSE06 is 1.07 eV, and without phonons nothing is absorbed between the two.", "The transition across r²SCAN+rVV10's least direct gap, at Γ, is forbidden or nearly so: its Kane energy 2|p|²/m is under 0.01 eV. The first transition at that point whose mean Kane energy is 1 eV or more lies 0.58 eV higher.", "Direct absorption that is under 1 per μm, but can still matter in a thick piece, begins at the least direct gap of 1.16 eV.", "Some polarisation reaches 1 per μm at 1.46 eV, and at 2.19 eV all of them do, a spread of 0.73 eV. By axis, it is first reached at 1.85 eV along a, 2.19 eV along b and 1.46 eV along c.", "Up to 8 eV, the mean ε₂, smoothed by 0.1 eV, has peaks of 11 at 2.1 eV, 20 at 3.5 eV and 5.9 at 6.2 eV.", "Light of 589 nm lies above the direct gap, so the index there is the real part of a complex one, which we haven't tested and which can change fast with the wavelength. The mean index doesn't rise from 656 nm to 486, where it is 4.42 and 3.93, so it has no Abbe number.", "The mean indices, the absorption, its onsets and the efficiency are from n and k averaged over the three principal polarisations, whose permittivities are the eigenvalues of the complex tensor. The electronic permittivity is the mean of those eigenvalues in the static limit, and so needn't be the mean index squared. At 589 nm the three polarisations have indices of 3.55, 4.42 and 4.53, and coefficients 4πk/λ of 0.81, 6.3 and 75 per μm. Where the polarisations differ much, a real film or powder can be far from their mean, depending on its grains' size and orientation.", "Sunlight (AM1.5G) offers 44.8 mA/cm² above the band gap of 1.07 eV, of which a film 500 nm thick on a mirror, with no reflection at its front, absorbs 30.1 by direct transitions. With only the radiative loss of a perfect absorber with that gap, a film's efficiency would be 21.4%.", "Spin–orbit coupling, which is left out, narrows the least direct gap by 0.61 eV, and may move the onsets by as much. A solar cell's efficiency could be far from this one.", "Spin–orbit coupling may invert these bands, which would make this spectrum's edge false."]}, "run_times": {"this_property": ["HSE06 single point with band energies (12 atoms, 48 k-points, bands at 2 k-points): 35 s on 32 vCPUs (AMD EPYC).", "r²SCAN+rVV10 single point with independent-particle optics (12 atoms, 96 k-points, 168 bands, k·p interpolation between the k-points): 3.5 min on 4 vCPUs (Intel Xeon).", "r²SCAN+rVV10 single point with independent-particle optics (12 atoms, 96 k-points, 1 k-point for the optics, 21 empty bands): 95 s on 4 vCPUs (Intel Xeon).", "Together these used 39 vCPU-minutes."]}}